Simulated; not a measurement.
{"property": "formation energy and charge levels of a defect in a 2D semiconductor or insulator", "host": "monolayer ZrS₂ (1T)", "formula": "ZrS2", "defect": "Ta on a site of Zr beside an adatom of H", "symbol": "Ta_Zr–H_ad", "series": ["Atoms on a site of Zr, beside an adatom of H, in monolayer ZrS₂, with what is put in changing", "Monolayers with Ta on the site of a cation beside H as an adatom, with the host changing"], "method": "Plane-wave PAW DFT in our DFT code, on a free-standing monolayer that repeats only in its plane, with no symmetry and no vibrations. r²SCAN+rVV10 made 102 rough relaxations in a cell of 36 sites at one k-point, from different sites, remade bonds, random moves and net spins, and from the lowest neutral shapes among 120 relaxations in the learned potential PET-MAD and in another. r²SCAN+rVV10 relaxed the lowest few at each charge in the main cell of 108 sites at Γ, and HSE06, which has no dispersion here, relaxed the lowest few of those, and each charge's shape at the next. r²SCAN+rVV10 also tried HSE06's lowest. rev-vdW-DF2 relaxed only r²SCAN+rVV10's lowest, or failing that HSE06's. Each of these three functionals has its own lattice, which is held. Forces were brought under 0.025 eV/Å. The charges from −2 to +2 were tried. The screened hybrid is a single point on HSE06's structure. It is r²SCAN with a share of exact exchange that follows the sheet's calculated screening, from 9% at short range to 100% at long range. Spin–orbit coupling is only in the values that name it, which are single points with any moment along the normal. Each listed charge's lowest state in the main cell was tested by our DFT code's search for lower electronic states. A charged cell is corrected to a lone defect by our own form of the dielectric-slab correction (after Komsa and others, Phys. Rev. X 4, 031044), with r²SCAN+rVV10's static polarisabilities and the far atoms' potentials. The large cell has 192 sites.", "lab_check_and_known_error": "This kind missed its lab check for levels, sites and ionisation energies, and passed it for the type of doping. The levels were measured by tunnelling in Mo and W dichalcogenides on substrates, while these sheets are free, and are themselves uncertain by 0.1 to 0.35 eV. With spin–orbit shifts added, HSE06's one-electron levels missed 21 measured depths by 0.30 eV on average (14% of the gap, against a mark of 10%), mostly by being shallower, and ordered 87% of clearly different pairs rightly. Its charge transition levels missed 12 by 0.29 eV (15%), the screened hybrid's by 0.27 (14%), and both ordered only 55% rightly. HSE06 had the measured type of doping in 24 of 26 cases, and the site, shape or spin in 10 of 14, some of them measured on thicker crystals, and two hosts' ionisation energies missed by 3% on average. Before doubtful measurements were set aside those were 25 of 29, 10 of 15 and, for three hosts, 6%. No formation energy was checked against a measurement. In r²SCAN+rVV10, and mostly in Mo and W dichalcogenides, a cell about twice as large moved formation energies and levels by 0.02 eV on average (under 1% of the mean energy or gap), though a shallow carrier's can move by 0.2. In that functional VASP repeated 49 formation energies to 0.02 eV on average (0.7% of their mean size), and 99 levels to under 0.01 eV (0.3% of the gap). In 59 cases from across this kind, a search with three times the starts found an HSE06 state that was over 0.1 eV lower (4% of a typical gap) at 10 of 195 charges, by up to 0.85 eV, though at none in a Mo or W dichalcogenide.", "definitions": "A defect counts as named while its guests stay near their sites and no other atom leaves its own by most of a bond. Other defects of the same atoms, such as swaps, weren't searched in full. Charge transition levels are thermodynamic, between the lowest shapes and spins found at each charge, and include the weakly screened energy of charging a sheet in vacuum. Of the band gaps, only the screened hybrid's and G₀W₀'s have that energy too, so a level just beyond another method's edge (a negative depth) can be inside a free sheet's gap. The screened hybrid's depths can be a few tenths of an eV too large, as its gap is mostly wider than G₀W₀'s and lacks spin–orbit coupling. A substrate or a dielectric would narrow the gap, and make donors and acceptors shallower. A carrier spreads over the cell if its mean weight on the outer half of the atoms is over 60% of that on all. A charge that is only such a carrier isn't counted, and a method that doesn't hold a charge has no value for its levels. A defect that is positive at mid-gap acts as a donor, and one that is negative as an acceptor, while a neutral one may still be a deep trap. There two charges are given where a level lies within 0.1 eV, and a neutral defect's spread carrier counts as given up. The screening length is 2π times the in-plane polarisability. One-electron levels are Kohn–Sham eigenvalues above that method's valence band, aligned by the far atoms with no charge correction. They're among the ten bands on either side of the last filled one, less those that spread over the cell. Without spin or spin–orbit coupling each holds two electrons. HSE06's solid reservoirs have r²SCAN+rVV10's cells, which are scaled to its own minimum unless they hold layers, chains or molecules. In a limit that is rich in one of the host's elements, the monolayer sets the other's, and no further compound is considered. A method in which the monolayer is unstable against its elements has no such limits. Heights count from the bent sheet, and nearest atoms are in Å from the defect's middle, with z along the normal. Moments are Hirshfeld's. A small v is a vacancy.", "notes": ["Ta_Zr–H_ad(-1) is counted, in r²SCAN+rVV10 and the runs that start from it, with a net spin of 3 μB and another shape. There: One Ta lies 0.24 Å sideways from a site of Zr, with 6 S at 2.40, 2.45 (×2), 2.54 (×2) and 2.63 Å and 6 Zr at 3.45 (×2), 3.62 (×2) and 3.97 (×2) Å. One H lies 1.26 Å beyond the sheet's outer plane of atoms, in line with a site of S along the normal, with 1 S at 1.35 Å. The Ta and the H are 3.51 Å apart.", "At the charge -2, HSE06 didn't hold a further electron at the defect."], "host_values": {"lattice_constants_Å": {"HSE06": [3.678], "r²SCAN+rVV10": [3.678], "rev-vdW-DF2": [3.664]}, "bonds_in_HSE06_Å": {"Zr–S": [2.56]}, "band_gap_eV": {"HSE06": 2.05, "screened hybrid": 2.86, "r²SCAN+rVV10": 1.54, "rev-vdW-DF2": 1.14, "r²SCAN+rVV10 with spin–orbit coupling": 1.49, "G₀W₀ from r²SCAN, on HSE06's structure": 2.77}, "valence_band_from_the_vacuum_eV": {"HSE06": -7.11, "screened hybrid": -7.51, "r²SCAN+rVV10": -6.8, "rev-vdW-DF2": -6.59, "r²SCAN+rVV10 with spin–orbit coupling": -6.76}, "static_screening_length_in_r²SCAN+rVV10_Å": 122.3, "carriers_trapped_by_the_perfect_sheet": {"about": "In the same cells and methods, the sheet with no defect was searched for a pair of holes or of electrons that traps itself, from joined atoms and broken bonds, and in HSE06 for a single carrier, from a few distortions. A positive depth means that they are lower trapped than in the band, and a negative one that the state is metastable. No barrier to trapping was calculated, and none of this was checked against a measurement.", "states": [{"carriers": "two holes", "structure_in_HSE06": "Of the host's atoms, these have drawn together: S–S from 3.68 to 2.08 Å. Of the host's atoms, these have drawn apart: S–Zr from 2.56 to 3.67 Å (×2). The sheet bends by 0.3 Å across the cell.", "transition": "(+2/0)", "above_the_valence_band_eV": {"HSE06": -0.04, "screened hybrid": 0.24, "r²SCAN+rVV10": -0.44}}]}, "formation_energy_eV_per_formula_unit": {"HSE06": -5.29, "r²SCAN+rVV10": -5.19, "rev-vdW-DF2": -4.7}}, "formation_energy_when_neutral_eV": {"from bcc Ta, H₂ gas and hcp Zr": {"HSE06": 2.82, "r²SCAN+rVV10": 2.91, "rev-vdW-DF2": 2.68, "r²SCAN+rVV10 in the large cell": 2.92}, "on the two limits": "They are lower bounds, since a guest's own compounds with the host's elements may form first, which can raise them by several eV.", "Zr-rich, with Ta from bcc Ta and H from H₂ gas": {"HSE06": 2.82, "r²SCAN+rVV10": 2.91, "rev-vdW-DF2": 2.68}, "S-rich, with Ta from bcc Ta and H from H₂ gas": {"HSE06": -2.47, "r²SCAN+rVV10": -2.28, "rev-vdW-DF2": -2.02}}, "energy_to_part_it_into_its_two_neutral_defects_eV": {"HSE06": 0.39, "r²SCAN+rVV10": 0.17, "rev-vdW-DF2": -0.03}, "charge_with_the_Fermi_level_at_mid_gap": {"HSE06": "+2", "screened hybrid": "+2", "r²SCAN+rVV10": "+2", "rev-vdW-DF2": "+2 or +1"}, "charges_stable_within_the_gap": {"HSE06": [2, 1, 0], "screened hybrid": [2, 1, 0, -1]}, "charge_transition_levels": [{"transition": "(+2/+1)", "from_the_vacuum_eV": {"HSE06": -5.89, "screened hybrid": -5.92, "r²SCAN+rVV10": -5.91, "rev-vdW-DF2": -6.03, "r²SCAN+rVV10 with spin–orbit coupling": -5.92, "r²SCAN+rVV10 in the large cell": -5.91}, "above_the_valence_band_eV": {"HSE06": 1.22, "screened hybrid": 1.59, "r²SCAN+rVV10": 0.89, "rev-vdW-DF2": 0.56, "r²SCAN+rVV10 with spin–orbit coupling": 0.84, "r²SCAN+rVV10 in the large cell": 0.89}, "below_the_conduction_band_eV": {"HSE06": 0.83, "screened hybrid": 1.27, "r²SCAN+rVV10": 0.65, "rev-vdW-DF2": 0.58, "r²SCAN+rVV10 with spin–orbit coupling": 0.65, "r²SCAN+rVV10 in the large cell": 0.64}}, {"transition": "(+1/0)", "from_the_vacuum_eV": {"HSE06": -5.64, "screened hybrid": -5.7, "r²SCAN+rVV10": -5.64, "rev-vdW-DF2": -5.63, "r²SCAN+rVV10 with spin–orbit coupling": -5.63, "r²SCAN+rVV10 in the large cell": -5.66}, "above_the_valence_band_eV": {"HSE06": 1.46, "screened hybrid": 1.81, "r²SCAN+rVV10": 1.16, "rev-vdW-DF2": 0.96, "r²SCAN+rVV10 with spin–orbit coupling": 1.13, "r²SCAN+rVV10 in the large cell": 1.14}, "below_the_conduction_band_eV": {"HSE06": 0.59, "screened hybrid": 1.05, "r²SCAN+rVV10": 0.38, "rev-vdW-DF2": 0.18, "r²SCAN+rVV10 with spin–orbit coupling": 0.37, "r²SCAN+rVV10 in the large cell": 0.4}}, {"transition": "(0/-1)", "caution": "Some of these results are doubtful; see the notes after them.", "from_the_vacuum_eV": {"HSE06": -4.97, "screened hybrid": -5.0, "r²SCAN+rVV10": -5.06, "r²SCAN+rVV10 with spin–orbit coupling": -5.06, "r²SCAN+rVV10 in the large cell": -5.0}, "above_the_valence_band_eV": {"HSE06": 2.13, "screened hybrid": 2.51, "r²SCAN+rVV10": 1.74, "r²SCAN+rVV10 with spin–orbit coupling": 1.7, "r²SCAN+rVV10 in the large cell": 1.8}, "below_the_conduction_band_eV": {"HSE06": -0.08, "screened hybrid": 0.35, "r²SCAN+rVV10": -0.21, "r²SCAN+rVV10 with spin–orbit coupling": -0.2, "r²SCAN+rVV10 in the large cell": -0.26}, "notes_on_the_results": {"caution": ["The defect overlaps its images, so this value depends on the cell's size. In r²SCAN+rVV10 it moves by +0.19 eV from Γ to the zone's boundary. At the charge -1, r²SCAN+rVV10 has another shape or spin than HSE06, and rev-vdW-DF2 starts from that. At the charge -1 the carrier is lower when spread over the cell in r²SCAN+rVV10, where a higher state that holds it is counted. At the charge -1 the same atoms were 0.2 eV lower as another defect, in r²SCAN+rVV10's rough search, which isn't counted."]}}], "agreement_of_the_methods": "HSE06, r²SCAN+rVV10 and rev-vdW-DF2 agree on the sign of the formation energy from the elements, and span 0.23 eV, or 8% of the largest. HSE06, screened hybrid, r²SCAN+rVV10 and rev-vdW-DF2 agree on its charge at mid-gap, though a level lies close to there. From the vacuum, the 4 functionals' (+2/+1) levels span 0.14 eV, or 7% of HSE06's gap. From the vacuum, the 4 functionals' (+1/0) levels span 0.07 eV, or 3% of HSE06's gap. From the vacuum, the 3 functionals' (0/-1) levels span 0.09 eV, or 4% of HSE06's gap.", "states": [{"charge": 2, "method": "HSE06", "net_spin_μB": 0, "structure": "One Ta lies 0.11 Å along the normal and 0.26 Å sideways from a site of Zr, with 6 S at 2.30, 2.41 (×2), 2.47 (×2) and 2.71 Å and 6 Zr at 3.57 (×2), 3.71 (×2) and 4.04 (×2) Å. One H lies 1.26 Å beyond the sheet's outer plane of atoms, in line with a site of S along the normal, with 1 S at 1.34 Å. The Ta and the H are 3.57 Å apart.", "Bader_charges_e": ["Ta +2.28", "H +0.09"], "one_electron_levels_in_the_gap_eV": {"HSE06": ["1.97: empty, 51% on Zr, 40% on S, 8% on Ta"], "r²SCAN+rVV10 with spin–orbit coupling": ["1.40 (×2): empty"]}, "charge_correction_eV": 1.82, "nearest_atoms": ["Ta 0.98 0.55 -0.14", "H -0.98 -0.55 2.64", "S -1.01 -0.59 1.30", "S 2.60 1.49 -1.48", "S 2.49 -0.56 1.38", "S 0.77 2.42 1.37", "S 0.72 -1.55 -1.40", "S -0.97 1.39 -1.40", "Zr 4.54 0.41 0.07", "Zr 2.63 3.71 0.07", "Zr -3.06 0.48 -0.12", "Zr -1.10 -2.91 -0.11", "Zr -1.10 3.62 -0.08", "Zr 2.60 -2.78 -0.07", "S -2.89 2.52 1.38", "S 0.74 -3.78 1.38", "S -4.73 -0.63 1.37"]}, {"charge": 1, "method": "HSE06", "net_spin_μB": 1, "structure": "One Ta lies 0.25 Å sideways from a site of Zr, with 6 S at 2.41 (×2), 2.43, 2.50, 2.56 and 2.61 Å and 6 Zr at 3.39, 3.55, 3.67, 3.71, 3.98 and 4.02 Å. One H lies 1.26 Å beyond the sheet's outer plane of atoms, in line with a site of S along the normal, with 1 S at 1.34 Å. The Ta and the H are 3.48 Å apart.", "largest_moments_μB": ["Ta 0.47", "Zr 0.17", "S 0.07"], "Bader_charges_e": ["Ta +2.12", "H +0.08"], "one_electron_levels_in_the_gap_eV": {"HSE06": ["1.22: up, filled, 40% on S, 35% on Ta, 24% on Zr"], "r²SCAN+rVV10 with spin–orbit coupling": ["1.21: filled"]}, "charge_correction_eV": 0.48, "nearest_atoms": ["Ta -0.99 0.56 -0.01", "H 0.99 -0.56 2.63", "S 0.96 -0.61 1.28", "S -2.63 1.46 -1.51", "S -2.57 -0.60 1.38", "S 0.91 1.41 -1.39", "S -0.78 2.49 1.45", "S -0.79 -1.56 -1.42", "Zr -2.62 3.54 0.02", "Zr -4.54 0.43 -0.02", "Zr 2.99 0.49 -0.16", "Zr 1.03 -2.91 -0.19", "Zr -2.62 -2.76 -0.13", "Zr 1.05 3.62 -0.04", "S 2.87 2.49 1.39", "S 4.67 -0.64 1.36", "S -0.79 -3.80 1.35", "S 2.83 -3.80 1.35"], "next_states_found": [{"higher_by_eV": {"HSE06": 0.39}, "net_spin_μB": 1, "structure": "One Ta lies 0.25 Å along the normal and 0.35 Å sideways from a site of Zr, with 5 S at 2.30, 2.41, 2.44 (×2) and 2.48 Å and 6 Zr at 3.35, 3.54, 3.69, 3.71 and 4.07 (×2) Å. From it, that site's other neighbours are 1 S at 3.50 Å. One H lies 1.90 Å along the normal and 1.14 Å sideways from a site of Zr, with 1 S at 1.35 Å. The Ta and the H are 2.64 Å apart."}]}, {"charge": 0, "method": "HSE06", "net_spin_μB": 0, "structure": "One Ta lies 0.41 Å along the normal from a site of Zr, with 1 H at 1.71 Å, 6 S at 2.48 (×3) and 2.58 (×3) Å and 6 Zr at 3.70 Å. One H lies 2.12 Å along the normal from a site of Zr, with 1 Ta at 1.71 Å. The Ta and the H are 1.71 Å apart.", "Bader_charges_e": ["Ta +2.16", "H -0.23"], "one_electron_levels_in_the_gap_eV": {"HSE06": ["0.03: filled, 61% on S, 17% on H, 12% on Zr, 10% on Ta"], "r²SCAN+rVV10 with spin–orbit coupling": ["0.05 (×2): filled"]}, "nearest_atoms": ["Ta 0.00 0.00 0.53", "H 0.00 0.00 2.24", "S -1.68 0.97 -1.17", "S 1.68 0.97 -1.17", "S 0.00 -1.94 -1.17", "S 1.94 -1.12 1.60", "S 0.00 2.24 1.61", "S -1.94 -1.11 1.60", "Zr -1.84 3.17 0.07", "Zr 1.83 3.17 0.07", "Zr -1.83 -3.18 0.07", "Zr 1.83 -3.18 0.07", "Zr -3.67 0.01 0.07", "Zr 3.67 0.01 0.07"], "next_states_found": [{"higher_by_eV": {"HSE06": 0.17}, "net_spin_μB": 2, "structure": "One Ta lies 0.06 Å along the normal and 0.32 Å sideways from a site of Zr, with 6 S at 2.43 (×3), 2.57 (×2) and 2.63 Å and 6 Zr at 3.33 (×2), 3.67 (×2) and 4.04 (×2) Å. One H lies 1.23 Å beyond the sheet's outer plane of atoms, in line with a site of S along the normal, with 1 S at 1.34 Å. The Ta and the H are 3.51 Å apart."}, {"higher_by_eV": {"HSE06": 0.2}, "net_spin_μB": 2, "structure": "One Ta lies 0.29 Å sideways from a site of Zr, with 6 S at 2.39, 2.46, 2.49 (×2), 2.61 and 2.63 Å and 6 Zr at 3.31, 3.48, 3.54, 3.69, 3.97 and 4.06 Å. One H lies 1.22 Å beyond the sheet's outer plane of atoms, in line with a site of S along the normal, with 1 S at 1.34 Å. The Ta and the H are 3.51 Å apart."}]}, {"charge": -1, "method": "HSE06", "net_spin_μB": 1, "structure": "One Ta lies 0.32 Å along the normal from a site of Zr, with 1 H at 1.72 Å, 6 S at 2.54 (×2), 2.55, 2.58 (×2) and 2.60 Å and 6 Zr at 3.60 (×2), 3.62, 3.65 (×2) and 3.67 Å. One H lies 2.03 Å along the normal and 0.05 Å sideways from a site of Zr, with 1 Ta at 1.72 Å. The Ta and the H are 1.71 Å apart.", "largest_moments_μB": ["Ta 0.40", "Zr 0.08", "Zr 0.07", "Zr 0.06"], "Bader_charges_e": ["Ta +1.99", "H -0.23"], "one_electron_levels_in_the_gap_eV": {"HSE06": ["0.11: up, filled, 55% on S, 18% on H, 14% on Zr, 13% on Ta", "1.65: up, filled, 37% on S, 31% on Zr, 30% on Ta", "0.17: down, filled, 54% on S, 19% on H, 14% on Zr, 12% on Ta"], "r²SCAN+rVV10 with spin–orbit coupling": ["1.21: filled", "1.34 (×2): filled"]}, "charge_correction_eV": 0.43, "nearest_atoms": ["Ta -0.01 0.01 0.44", "H 0.01 -0.01 2.15", "S 1.94 -1.10 1.63", "S -1.97 -1.09 1.62", "S -0.03 -1.95 -1.22", "S 1.68 1.02 -1.23", "S -1.73 1.01 -1.24", "S -0.02 2.26 1.61", "Zr 3.57 0.03 0.10", "Zr -3.62 0.02 0.07", "Zr 1.77 -3.11 0.13", "Zr -1.82 3.16 0.06", "Zr -1.84 -3.13 0.12", "Zr 1.80 3.18 0.09"], "next_states_found": [{"higher_by_eV": {"HSE06": 0.1}, "net_spin_μB": 3, "structure": "One Ta lies 0.33 Å sideways from a site of Zr, with 6 S at 2.43, 2.46 (×2), 2.58 (×2) and 2.64 Å and 6 Zr at 3.31 (×2), 3.57, 3.59 and 4.04 (×2) Å. One H lies 1.21 Å beyond the sheet's outer plane of atoms, in line with a site of S along the normal, with 1 S at 1.34 Å. The Ta and the H are 3.55 Å apart."}]}], "lowest_neutral_shapes_of_the_search": [{"method": "r²SCAN+rVV10, roughly, in the small cell", "above_the_lowest_eV": 0.0, "net_spin_μB": 0, "structure": "One Ta lies 0.38 Å along the normal from a site of Zr, with 1 H at 1.71 Å, 6 S at 2.48 (×3) and 2.59 (×3) Å and 6 Zr at 3.69 Å. One H lies 2.09 Å along the normal from a site of Zr, with 1 Ta at 1.71 Å. The Ta and the H are 1.71 Å apart."}, {"method": "r²SCAN+rVV10, roughly, in the small cell", "above_the_lowest_eV": 0.18, "net_spin_μB": 2, "structure": "One Ta lies 0.33 Å sideways from a site of Zr, with 6 S at 2.42 (×2), 2.44, 2.54, 2.58 and 2.65 Å and 6 Zr at 3.29, 3.39, 3.64, 3.71, 4.05 and 4.07 Å. One H lies 1.25 Å beyond the sheet's outer plane of atoms, in line with a site of S along the normal, with 1 S at 1.35 Å. The Ta and the H are 3.53 Å apart."}, {"method": "r²SCAN+rVV10, roughly, in the small cell", "above_the_lowest_eV": 0.3, "net_spin_μB": 0, "structure": "One Ta lies 0.07 Å sideways from a site of Zr, with 6 S at 2.46 (×3), 2.48 and 2.54 (×2) Å and 6 Zr at 3.53, 3.67 (×3), 3.69 and 3.72 Å. One H lies 1.40 Å beyond the sheet's outer plane of atoms, in line with a site of S along the normal, with 1 S at 1.37 Å. The Ta and the H are 3.40 Å apart."}, {"method": "r²SCAN+rVV10, roughly, in the small cell", "above_the_lowest_eV": 0.56, "net_spin_μB": 2, "structure": "One Ta lies 0.22 Å along the normal and 0.41 Å sideways from a site of Zr, with 5 S at 2.33, 2.44 (×2), 2.45 and 2.50 Å and 6 Zr at 3.29, 3.41, 3.65, 3.73 and 4.10 (×2) Å. From it, that site's other neighbours are 1 S at 3.50 Å. One H lies 1.85 Å along the normal and 1.12 Å sideways from a site of Zr, with 1 S at 1.36 Å. The Ta and the H are 2.58 Å apart."}], "run_times": ["r²SCAN+rVV10 single point in our DFT code (36 atoms): 11 s on 4 vCPUs (AMD EPYC).", "r²SCAN+rVV10 rough relaxations of the search, up to eight in turn, in our DFT code, 17 runs (37 atoms): 56 to 1,188 s each on 4 vCPUs (AMD EPYC, Intel Xeon).", "relaxations with a learned potential, and not DFT (37 atoms): 10 s on one shared H100.", "relaxations with the learned potential PET-MAD, and not DFT (37 atoms): 268 s on 16 vCPUs (AMD EPYC).", "r²SCAN+rVV10 single point in our DFT code, 6 runs (108 to 109 atoms): 40 to 92 s each on 16 vCPUs (AMD EPYC).", "r²SCAN+rVV10 relaxation in our DFT code, 14 runs (109 atoms): 60 to 528 s each on 16 vCPUs (AMD EPYC, Intel Xeon).", "HSE06 single point in our DFT code (108 atoms): 15 s on one H200.", "HSE06 relaxation in our DFT code, 13 runs (109 atoms): 16 to 57 s each on one H200.", "HSE06 relaxation in our DFT code, 2 runs (109 atoms): 794 to 3,304 s each on 16 vCPUs (AMD EPYC, Intel Xeon).", "HSE06 relaxation in our DFT code (109 atoms): 42 s on one H100.", "HSE06 search for a lower electronic state in our DFT code, 4 runs (109 atoms): 50 to 57 s each on one H200.", "r²SCAN+rVV10 search for a lower electronic state in our DFT code, 4 runs (109 atoms): 167 to 247 s each on 16 vCPUs (AMD EPYC).", "screened hybrid single point in our DFT code (108 atoms): 37 s on one H200.", "screened hybrid single point with a search for a lower electronic state in our DFT code (109 atoms): 52 s on one H100.", "rev-vdW-DF2 single point in our DFT code (108 atoms): 35 s on 16 vCPUs (AMD EPYC).", "rev-vdW-DF2 relaxation with a search for a lower electronic state in our DFT code, 4 runs (109 atoms): 75 to 198 s each on 16 vCPUs (AMD EPYC).", "r²SCAN+rVV10 spin–orbit single point in our DFT code (108 atoms): 15 s on one H200.", "r²SCAN+rVV10 spin–orbit single point with a search for a lower electronic state in our DFT code (109 atoms): 24 s on one H100.", "r²SCAN+rVV10 single point in our DFT code (192 atoms): 12 s on one H200.", "r²SCAN+rVV10 relaxation in our DFT code, 4 runs (193 atoms): 22 to 29 s each on one H200.", "screened hybrid single point with a search for a lower electronic state in our DFT code, 3 runs (109 atoms): 48 to 153 s each on one H200.", "r²SCAN+rVV10 spin–orbit single point with a search for a lower electronic state in our DFT code, 3 runs (109 atoms): 20 to 47 s each on one H200.", "HSE06 search for a lower electronic state in our DFT code (109 atoms): 1,847 s on 16 vCPUs (Intel Xeon)."]}